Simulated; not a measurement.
{"formula": "Mo3AuN", "space_group": "Pm-3m", "property": "Mössbauer parameters", "of": {"nucleus": "197Au"}, "method": {"name": "r²SCAN", "program": "dft", "known_error": "In our tests on ten salts, and no alloy, its splittings missed the measured ones by 0.4 mm/s on average, and by as much where they were small."}, "notes": ["The parameters are for atoms at rest. They are calculated with harder PAW data than usual. Velocities are for the γ ray of 77.3 keV.", "The line was fitted to shifts from −1.47 to +2.45 mm/s, so one outside that range may be further off.", "The values leave out spin–orbit coupling."], "values": {"sites": {"Au": {"isomer_shift_mm_per_s": null, "quadrupole_splitting_mm_per_s": 0}}}, "structure": {"cell": {"a": 4.11}, "sites": [["Mo", "3c", 0, 0.5, 0.5], ["Au", "1a", 0, 0, 0], ["N", "1b", 0.5, 0.5, 0.5]], "relaxed_in": "r²SCAN", "starting_structure": "a calculated one from the Open Quantum Materials Database"}, "ground_state": {"method": "r²SCAN", "program": "dft", "energy_above_hull_meV_per_atom": 123, "magnetic_order": "none"}, "notes_on_the_results": {"notes": ["At Au the isomer shift comes out as +3.42 mm/s.", "By Löwdin's projections, Au's d orbitals hold 9.47 electrons. These counts move charge from anions to cations, so they compare only between sites with like neighbours, and to about 0.03 electron.", "The isomer shift is against a source in Pt, from the density at the nucleus by a straight line that is fitted to the measured shifts of 12 sites. It misses those by nearly a fifth of their range, so the shift isn't given as a value."]}, "run_times": {"this_property": ["r²SCAN single point with electric field gradients, 2 runs (5 atoms, 800 eV cutoff): 19 s (2,916 k-points) and 50 s (5,488 k-points) on 4 vCPUs (Intel Xeon).", "r²SCAN single point (5 atoms, 1,372 k-points): 7 s on 4 vCPUs (Intel Xeon).", "Together these used 5.1 vCPU-minutes."]}}